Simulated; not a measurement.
{"formula": "FeScO3", "space_group": "R3c", "property": "lattice thermal conductivity", "of": {"temperature_K": 600}, "method": {"name": "the phonons' Boltzmann equation with three-phonon, four-phonon and isotope scattering but none by spins, and wave-like tunnelling between branches, on forces from r²SCAN+U", "program": "The DFT code, phono3py 4.13 and FourPhonon 1.3, with our own scripts for the force constants", "known_error": "In our test of r²SCAN near 300 K on 7 crystals with such strongly damped phonons, it was typically a factor of 1.4 from the measured value, and mostly too low. None of those was a metal or a magnet, or held hydrogen."}, "notes": ["The conductivity is a mean over directions, for the perfect lattice as it is at 0 K, whether or not that survives to this temperature.", "The force constants were fitted to the forces in 142 randomly displaced supercells, with Born charges found by perturbation theory with PBEsol+U, on the crystal as relaxed in that, with a U of 3.5 eV on Fe.", "The forces are those of the antiferromagnetic state that was calculated, at 0 K. Heat that the spins carry is left out, and so is their scattering of phonons. That scattering would lower the lattice's part, above all where the spins are disordered. In our test at 300 K, MnF₂, MnO and MnTe, and NiO and Fe₂O₃ with a U, came out at 0.7 to 1.4 times their measured conductivities, but Cr₂O₃ at 3.4 times.", "The strongest bonds set the cubic forces' share, which says little of a loosely held atom.", "The carriers' medians are weighted by the heat that each mode carries, and that of the free path needn't be the product of the other two. These medians follow whichever modes still carry the heat, so more scattering can raise them.", "Branches are counted from the lowest at each wavevector.", "The phonons' mesh has 1,089 wavevectors, and a listed mode's share of the heat is that of all its equivalent wavevectors together. The modes nearest Γ also stand for the longer waves that the mesh misses, so their shares, and those of the lowest frequencies, depend on the mesh.", "Tunnelling between branches is in the conductivity, and is left out of the shares of the heat and of the medians.", "The grains' walls are taken to scatter every phonon. The values by axis within one grain have the bulk crystal's tunnelling.", "The heat capacity and the diffusivity too are the vibrations' alone.", "Wavevectors q are in the reciprocal axes of the conventional cell.", "The remaining notes are on the crystal's structure and ground state.", "The measured crystal that matches it was made under high pressure, and may be only metastable at normal pressure.", "Another structure of this formula, one from the Materials Project in space group P6_3cm, lies 8 meV per atom below the crystal.", "A real form can lie above another if it is made at high pressure or temperature. DFT can also misrank two forms, as r²SCAN puts rutile above anatase, and hcp Co above bcc.", "In our tests on oxides, the gap in r²SCAN with a U missed measured ones by 0.5 eV on average, and was about as often too wide as too narrow.", "r²SCAN+U can choose the wrong magnetic order, or give one to a crystal that really has none."], "caution": "Some of these results are doubtful; see the notes after them.", "values": {"conductivity_W_per_m_K": 5.8, "conductivity_by_axis_W_per_m_K": {"a": 5.9, "b": 5.9, "c": 5.7}, "isotopically_pure_conductivity_W_per_m_K": 5.8, "conductivity_in_100_nm_grains_W_per_m_K": 4.5, "conductivity_by_axis_within_one_100_nm_grain_W_per_m_K": {"a": 4.6, "b": 4.6, "c": 4.4}, "frequency_below_which_heat_is_carried_in_100_nm_grains_cm-1": {"50%": 114, "90%": 276}, "percent_of_heat_by_the_lowest_three_branches_in_100_nm_grains": 70, "lattice_thermal_diffusivity_mm2_per_s": 1.7, "isochoric_heat_capacity_MJ_per_m3_K": 3.54, "heat_carriers": {"median_free_path_nm": 19, "median_speed_km_per_s": 4.1, "median_lifetime_ps": 4.1, "percent_of_heat_capacity_that_carries_half_the_heat": 0.68}, "frequency_below_which_heat_is_carried_cm-1": {"50%": 88, "90%": 248}, "percent_of_heat_by_frequency_cm-1": {"0 to 50": 18, "50 to 100": 36, "100 to 150": 19, "150 to 200": 10, "200 to 250": 6, "250 to 300": 4, "300 to 350": 3, "over 350": 4}, "percent_of_heat_by_branch": {"1": 21, "2": 30, "3": 26, "4": 3, "5": 2, "6": 3, "7 to 30": 15}, "modes_that_carry_the_most_heat": [{"branch": 3, "at": "q = (1/11, 0, 0)", "equivalent_wavevectors": 6, "frequency_cm-1": 58, "speed_km_per_s": 8.5, "lifetime_ps": 15, "percent_of_heat": 7.4}, {"branch": 1, "at": "q = (1/11, 0, 0)", "equivalent_wavevectors": 6, "frequency_cm-1": 29, "speed_km_per_s": 4.3, "lifetime_ps": 34, "percent_of_heat": 4.3}, {"branch": 2, "at": "q = (1/11, 0, 1/3)", "equivalent_wavevectors": 6, "frequency_cm-1": 45, "speed_km_per_s": 4.3, "lifetime_ps": 31, "percent_of_heat": 3.9}, {"branch": 3, "at": "q = (0, 0, 1/3)", "equivalent_wavevectors": 2, "frequency_cm-1": 61, "speed_km_per_s": 7.5, "lifetime_ps": 17, "percent_of_heat": 2.9}, {"branch": 1, "at": "q = (0, 1/11, 1/3)", "equivalent_wavevectors": 6, "frequency_cm-1": 44, "speed_km_per_s": 4.2, "lifetime_ps": 24, "percent_of_heat": 2.8}, {"branch": 3, "at": "q = (1/11, 0, 1/3)", "equivalent_wavevectors": 6, "frequency_cm-1": 85, "speed_km_per_s": 7.9, "lifetime_ps": 6.0, "percent_of_heat": 2.6}, {"branch": 2, "at": "q = (0, 1/11, 1/3)", "equivalent_wavevectors": 6, "frequency_cm-1": 48, "speed_km_per_s": 4.5, "lifetime_ps": 16, "percent_of_heat": 2.2}, {"branch": 2, "at": "q = (1/11, 0, 0)", "equivalent_wavevectors": 6, "frequency_cm-1": 29, "speed_km_per_s": 4.3, "lifetime_ps": 17, "percent_of_heat": 2.1}], "heat_capacity_weighted_anharmonic_linewidth_percent_of_frequency": 4.1, "cubic_forces_at_classical_thermal_displacements_percent_of_harmonic": 21, "four_phonon_percent_of_heat_carrying_phonons_scattering": 9, "tunnelling_percent_of_conductivity": 14}, "structure": {"cell": {"a": 5.202, "c": 13.935}, "sites": [["Fe", "6a", 0, 0, 0], ["Sc", "6a", 0, 0, 0.2113], ["O", "18b", 0.0194, 0.3104, 0.1036]], "relaxed_in": "r²SCAN+U (U = 2.5 eV on Fe)", "starting_structure": "a measured one from the Crystallography Open Database"}, "ground_state": {"method": "r²SCAN+U", "program": "dft", "energy_above_hull_meV_per_atom": 31, "magnetic_order": "antiferromagnetic"}, "notes_on_the_results": {"notes": ["The conductivity would be 9% higher without four-phonon scattering, and unchanged in the relaxation-time approximation.", "Our own correction for the longest sound waves, which phono3py's mesh samples poorly, gives 12% of the conductivity.", "Tunnelling isn't calculated again for the mean values without four-phonon scattering, with one isotope of each element and in grains, but is held at 0.80 W/(m K).", "By the fitted force constants, the lowest optical mode at Γ is 187 cm⁻¹, moving the atoms mostly along c, with 60% of its kinetic energy on Fe and 39% on Sc; and the lowest mode of the waves that double the cell, at q = (0, 1/2, 1), is 125 cm⁻¹, with 46% of its kinetic energy on Fe, 34% on Sc and 20% on O.", "At 600 K its phonons are strongly damped. Heat then also shifts their frequencies, which is left out, and can change the value by a third or more.", "A separate calculation of its harmonic spectrum, by frozen waves, found no imaginary mode at its own wavevectors."]}, "run_times": {"this_property": ["Drawing of randomly displaced supercells: 2 s on 4 vCPUs (AMD EPYC).", "r²SCAN+U single point, 110 runs (spin-polarised): from 10 s (40 atoms, 2×2×2 k-mesh) to 28 s (50 atoms, 16 k-points) on 16 vCPUs (AMD EPYC), summing to 28 min.", "r²SCAN+U single point, 36 runs (30 atoms, spin-polarised): from 17 s to 30 s (both of those: 12 k-points) on 4 vCPUs (AMD EPYC), summing to 13 min.", "PBEsol+U single point, 2 runs (10 atoms, spin-polarised): 7 s (108 k-points) and 14 s (7×7×7 k-mesh) on 4 vCPUs.", "PBEsol+U relaxation (10 atoms, 108 k-points, spin-polarised, 5 steps): 30 s on 4 vCPUs (AMD EPYC 7R43).", "PBEsol+U single point with band energies, 4 runs (10 atoms, 7×7×7 k-mesh, spin-polarised): from 14 s (bands at 45 k-points) to 40 s (bands at 61 k-points) on 4 vCPUs (Intel Xeon), summing to 94 s.", "PBEsol+U DFPT permittivity and Born charges with their ground state (10 atoms, 162 k-points, 648-point k-mesh for the field's response in a reduced basis, 1,944-point k-mesh for the sum of the electric susceptibility, spin-polarised): 2.7 min on 16 vCPUs (AMD EPYC).", "phono3py and FourPhonon, phonon Boltzmann transport with three-phonon scattering and randomly sampled four-phonon processes, after a fit of force constants to given forces (10 atoms, 1,089 three-phonon q-points): 4.8 min on 16 vCPUs (AMD EPYC).", "Together these used 11 vCPU-hours."]}}